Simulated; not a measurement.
{"formula": "PaCl4", "space_group": "I4_1/amd", "property": "dielectric response", "method": {"name": "r²SCAN+rVV10 finite displacements for the vibrations and the Born charges, by forces and Berry phases, and HSE06 perturbation theory for the electronic permittivity, at 0 K, in its magnetic order", "program": "dft", "known_error": "In our tests of this method on magnetic insulators in which HSE06 gave a value, most of them with a U, the electronic permittivity was typically 5% from the measured one (12 crystals, whose mean errors reached 10%), and the static one typically 7% (15, many measured at room temperature, whose mean errors reached 21%)."}, "notes": ["Perturbation theory here doesn't take r²SCAN with spin, so the electronic permittivity is HSE06's, on the same structure.", "The indices and the reflectance, at normal incidence, hold well below the gap and above the vibrations, and the polarisability is by Clausius and Mossotti's relation. A single permittivity is a mean over directions, and the single index and the reflectance follow from the mean electronic permittivity. The principal indices are listed lowest first, and the birefringence is their spread.", "Tensors have x along a and y in the plane of a and b, and a Born tensor is that of the atom at its site's listed position, with a row for each direction of the field.", "The listed frequencies are harmonic, at Γ and transverse, with each degenerate set given once. Stability away from Γ wasn't calculated.", "The values leave out spin–orbit coupling.", "The remaining notes are on the crystal's structure and ground state.", "Few compounds of Pa have been made, so a missing competing phase is likelier than usual.", "A partly filled 5f shell has several states in r²SCAN, and a calculation can end in one that is up to 0.1 eV per atom above the lowest, with another gap and another ranking of the magnetic orders.", "r²SCAN puts the filled 5f levels of protactinium too high and the empty ones too low, so the real gap may be much wider than r²SCAN's, as it was by 1.5 to 2 eV in our tests of three dioxides.", "With spin–orbit coupling a gap in r²SCAN+rVV10 is usually too narrow, so it needn't be nearer the real one than the gap without.", "r²SCAN+rVV10 can choose the wrong magnetic order, or give one to a crystal that really has none."], "caution": "Some of these results are doubtful; see the notes after them.", "values": {"static_permittivity": 11.4, "electronic_permittivity": 3.75, "ionic_permittivity": 7.69, "refractive_index": 1.94, "principal_refractive_indices": [1.845, 1.979, 1.979], "birefringence": 0.135, "reflectance_below_the_gap": 0.102, "electronic_polarisability_Å3_per_formula_unit": 15.0, "static_permittivity_tensor": [[14.1, 0, 0], [0, 14.1, 0], [0, 0, 6.17]], "electronic_permittivity_tensor": [[3.92, 0, 0], [0, 3.92, 0], [0, 0, 3.4]], "born_charges_e": [{"site": "Pa", "mean": 5.39, "tensor": [[6.15, 0, 0], [0, 6.15, 0], [0, 0, 3.88]]}, {"site": "Cl", "mean": -1.35, "tensor": [[-0.44, 0, 0], [0, -2.63, 0.44], [0, 0.44, -0.97]]}], "infrared_active_frequencies_cm-1": [94, 149, 162, 223, 264], "permittivity_that_each_adds": [4.04, 1.02, 0.92, 1.72, 0.0], "other_optical_frequencies_cm-1": [13, 60, 66, 68, 77, 100, 132, 180, 188, 197, 210, 265, 280, 305, 325], "highest_polar_longitudinal_frequency_cm-1": 308}, "structure": {"origin_choice": 2, "cell": {"a": 8.384, "c": 7.481}, "sites": [["Pa", "4a", 0, 0.75, 0.125], ["Cl", "16h", 0, 0.0619, 0.2009]], "relaxed_in": "r²SCAN+rVV10", "starting_structure": "a measured one from the Crystallography Open Database"}, "ground_state": {"method": "r²SCAN+rVV10", "program": "dft", "energy_above_hull_meV_per_atom": 0, "magnetic_order": "antiferromagnetic"}, "notes_on_the_results": {"notes": ["Of the 7.69 that the ions add to the mean permittivity, 4.04 comes from the vibration at 94 cm⁻¹ (kinetic energy 76% Cl and 24% Pa), 1.72 from that at 223 cm⁻¹ (86% Cl and 14% Pa) and 1.02 from that at 149 cm⁻¹ (100% Cl). The polar vibrations' mean frequency, weighted by what each adds and taken over inverse squares, is 116 cm⁻¹.", "The lowest optical vibration's kinetic energy is 100% Cl, and the highest one's 100% Cl.", "The lowest frequency is too near zero to tell whether the crystal would distort, since for such a vibration a real one under 20 cm⁻¹ can't be told from an imaginary one.", "Where the gap without exact exchange is narrow or closed, as it is here, HSE06's electronic permittivity can be far off.", "The structure's symmetry forbids piezoelectricity.", "For comparison, the crystal was relaxed again and calculated wholly in PBEsol, with a U of 4 eV on Pa, without dispersion forces. Its volume there is 0.7% larger. Its gap on the k-mesh is then 3.47 eV. That gives a mean electronic permittivity of 4.06 and a static one of 11.0, with the lowest vibration at 26 cm⁻¹. That relaxation, and any run in PBEsol with phonons or Berry phases, count in this record's times, but not in its values.", "The remaining notes are on the crystal's structure and ground state.", "The ground state's moments on protactinium are the spins alone, without the orbital moments that spin–orbit coupling brings. The real moments on protactinium, and their order, may be quite different, or they may vanish."]}, "run_times": {"this_property": ["r²SCAN+rVV10 finite-difference Γ-point phonons with their ground state (10 atoms, 5×5×5 k-mesh, spin-polarised): 8.9 min on 16 vCPUs (AMD EPYC).", "r²SCAN+rVV10 single point with Berry-phase polarisation, 7 runs (10 atoms, 6×6×6 k-mesh, spin-polarised): 43 s to 1.9 min each on 16 vCPUs (AMD EPYC), summing to 9.6 min.", "HSE06 single point (10 atoms, 3×3×3 k-mesh, spin-polarised): 51 s on 16 vCPUs (AMD EPYC).", "HSE06 DFPT permittivity and Born charges with their ground state (10 atoms, 3×3×3 k-mesh, spin-polarised): 5.8 min on 32 vCPUs (AMD EPYC).", "PBEsol+U single point, 5 runs (10 atoms, spin-polarised): from 9 s (3×3×3 k-mesh, light settings) to 49 s (192 k-points) on 4 vCPUs (AMD EPYC), summing to 1.7 min.", "PBEsol+U search for the lowest filling of the orbitals, 2 runs (10 atoms, 2×2×2 k-mesh, spin-polarised, light settings): 5 to 17 s each on 4 vCPUs (AMD EPYC).", "PBEsol+U relaxation (10 atoms, 32 k-points, spin-polarised, 5 steps): 47 s on 4 vCPUs (AMD EPYC).", "PBEsol+U single point with band energies, 2 runs (10 atoms, 192 k-points, spin-polarised): 53 s (bands at 13 k-points) and 68 s (bands at 36 k-points) on 4 vCPUs (AMD EPYC).", "PBEsol+U DFPT Γ-point phonons, permittivity and Born charges with their ground state (10 atoms, 32 k-points, 32-point k-mesh for the field's response in a reduced basis, 160-point k-mesh for the sum of the electric susceptibility, spin-polarised): 3.6 min on 16 vCPUs (AMD EPYC).", "Together these used 9.5 vCPU-hours."]}}